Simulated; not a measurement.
{"material": "amorphous Ta₀.₆Zr₀.₄O₂.₃ on GaN", "family": "amorphous insulators on GaN and silicon carbide", "design": {"channel": "GaN", "host": "Ta", "guest": "Zr", "share": 0.4, "nitrogen": 0}, "what": "one periodic stack of amorphous Ta₀.₆Zr₀.₄O₂.₃ and GaN(0001), with two interfaces", "formula": "Ga120Ta18Zr12H18N120O78", "method": "Quenched from the melt with the learned potential PET-MAD, and partly relaxed in r²SCAN with the channel's inner planes held. The barriers use this stack's line-up, HSE06 edges for the channel, and dielectric-dependent PBE0 edges for the vibrating glass. The channel is two mirrored halves, whose backs are capped with hydrogen and face each other across a gap.", "check_against_measurements": {"summary": "Barriers for holes were compared with 18 photoemission values from three groups, mostly of simple oxides on GaN. A change of insulator within one group's values was 0.63 eV off, against 1.03 eV for predicting no change, but among the metal oxides alone it was hardly better than predicting no change. Barriers for electrons failed the same check (1.6 eV off, no better than no change), and oxynitrides, the interface's own dipole and the other properties are unchecked.", "properties": {"barrier for holes": {"bar": "missed, with an error in a change of 0.63 eV, where 0.5 was allowed and predicting no change gives 1.03", "least_change_taken_as_resolved": "0.65 eV"}}, "failed": {"barrier for electrons": "an error in a change of 1.63 eV, against a bar of 0.50 and 1.60 for predicting no change"}}, "known_limit": "Against 12 measured cases on GaN and SiC, ten of this method's conduction edges were within about 0.8 eV, as often high as low. MgO's was about 3 eV too low, and that of an oxide of Al and Ti 1.5 eV too high. So a change in the barrier for electrons between insulators was no better than predicting none.", "caveats": ["By our own rule, a cell is partly crystallised if its cations' strongest Bragg peak is over half a perfect crystal's. Glassy ones have 0.15 to 0.4 of it, and some lie between.", "The hybrid's gaps of these glasses can miss those of real films by about 2 eV either way. Silica's is 9.9 eV against a measured 8.9 (Afanas'ev and Stesmans, 2000), and MgO's barriers on GaN are 2.3 eV for holes and 0.1 for electrons, against a measured 1.2 and 2.8 (Supardan and colleagues, 2019)."], "against_photoemission": "This very pair wasn't compared. In the check's Ta₂O₅ on GaN, the insulator's conduction edge over the channel's valence edge is 0.78 eV above one group's measured value, and the barrier for holes is 0.44 eV above one group's measured value. This design may miss by another amount.", "quench_ps": 13.8, "partly_crystallised": false, "strongest_bragg_peak_of_the_cations": 0.215, "barriers_ev": {"electrons": 1.183, "holes": 1.149}, "r2scan_gap_at_one_k_point_ev": 2.38, "largest_force_left_ev_angstrom": 0.069, "structure_from_learned_potential": {"lattice_angstrom": [[9.567, 5.524, 0.0], [-9.567, 5.524, 0.0], [0.0, 0.0, 47.149]], "sites_fractional": [["Ga", 0.0075, 0.5041, 0.5957], ["Ga", 0.1735, 0.8379, 0.5959], ["Ga", 0.006, 0.004, 0.5941], ["Ga", 0.1736, 0.337, 0.5949], ["Ga", 0.3406, 0.67, 0.5961], ["Ga", 0.3401, 0.1707, 0.5954], ["Ga", 0.5109, 0.5053, 0.5942], ["Ga", 0.6723, 0.8388, 0.5941], ["Ga", 0.5073, 0.0084, 0.595], ["Ga", 0.6743, 0.3376, 0.5947], ["Ga", 0.8398, 0.6709, 0.5939], ["Ga", 0.8415, 0.1736, 0.5955], ["N", 0.1741, 0.6712, 0.5823], ["N", 0.3377, 0.003, 0.5814], ["N", 0.1726, 0.1693, 0.5815], ["N", 0.3425, 0.5043, 0.5812], ["N", 0.5052, 0.8394, 0.5823], ["N", 0.5063, 0.3364, 0.5815], ["N", 0.6735, 0.6722, 0.5807], ["N", 0.8399, 0.0063, 0.5813], ["N", 0.675, 0.1727, 0.5809], ["N", 0.8403, 0.5043, 0.5814], ["N", 0.0064, 0.8368, 0.5812], ["N", 0.0091, 0.3399, 0.5813], ["Ga", 0.1676, 0.6672, 0.5407], ["Ga", 0.3336, 0.0001, 0.5403], ["Ga", 0.1677, 0.1673, 0.5402], ["Ga", 0.3344, 0.5006, 0.5402], ["Ga", 0.5002, 0.834, 0.5405], ["Ga", 0.5006, 0.3334, 0.5401], ["Ga", 0.6674, 0.6672, 0.5397], ["Ga", 0.8344, 0.0013, 0.5401], ["Ga", 0.6679, 0.1674, 0.54], ["Ga", 0.8343, 0.5002, 0.5401], ["Ga", 0.0012, 0.8337, 0.54], ["Ga", 0.0012, 0.3343, 0.5402], ["N", 0.0, 0.5, 0.5264], ["N", 0.1667, 0.8333, 0.5264], ["N", 0.0, 0.0, 0.5264], ["N", 0.1667, 0.3333, 0.5264], ["N", 0.3333, 0.6667, 0.5264], ["N", 0.3333, 0.1667, 0.5264], ["N", 0.5, 0.5, 0.5264], ["N", 0.6667, 0.8333, 0.5264], ["N", 0.5, 0.0, 0.5264], ["N", 0.6667, 0.3333, 0.5264], ["N", 0.8333, 0.6667, 0.5264], ["N", 0.8333, 0.1667, 0.5264], ["Ga", 0.0, 0.5, 0.4849], ["Ga", 0.1667, 0.8333, 0.4849], ["Ga", 0.0, 0.0, 0.4849], ["Ga", 0.1667, 0.3333, 0.4849], ["Ga", 0.3333, 0.6667, 0.4849], ["Ga", 0.3333, 0.1667, 0.4849], ["Ga", 0.5, 0.5, 0.4849], ["Ga", 0.6667, 0.8333, 0.4849], ["Ga", 0.5, 0.0, 0.4849], ["Ga", 0.6667, 0.3333, 0.4849], ["Ga", 0.8333, 0.6667, 0.4849], ["Ga", 0.8333, 0.1667, 0.4849], ["N", 0.1667, 0.6667, 0.4713], ["N", 0.3333, 1.0, 0.4713], ["N", 0.1667, 0.1667, 0.4713], ["N", 0.3333, 0.5, 0.4713], ["N", 0.5, 0.8333, 0.4713], ["N", 0.5, 0.3333, 0.4713], ["N", 0.6667, 0.6667, 0.4713], ["N", 0.8333, 1.0, 0.4713], ["N", 0.6667, 0.1667, 0.4713], ["N", 0.8333, 0.5, 0.4713], ["N", 0.0, 0.8333, 0.4713], ["N", 1.0, 0.3333, 0.4713], ["Ga", 0.1667, 0.6667, 0.4298], ["Ga", 0.3333, 1.0, 0.4298], ["Ga", 0.1667, 0.1667, 0.4298], ["Ga", 0.3333, 0.5, 0.4298], ["Ga", 0.5, 0.8333, 0.4298], ["Ga", 0.5, 0.3333, 0.4298], ["Ga", 0.6667, 0.6667, 0.4298], ["Ga", 0.8333, 1.0, 0.4298], ["Ga", 0.6667, 0.1667, 0.4298], ["Ga", 0.8333, 0.5, 0.4298], ["Ga", 0.0, 0.8333, 0.4298], ["Ga", 1.0, 0.3333, 0.4298], ["N", 0.0, 0.5, 0.4163], ["N", 0.1667, 0.8333, 0.4163], ["N", 0.0, 0.0, 0.4163], ["N", 0.1667, 0.3333, 0.4163], ["N", 0.3333, 0.6667, 0.4163], ["N", 0.3333, 0.1667, 0.4163], ["N", 0.5, 0.5, 0.4163], ["N", 0.6667, 0.8333, 0.4163], ["N", 0.5, 0.0, 0.4163], ["N", 0.6667, 0.3333, 0.4163], ["N", 0.8333, 0.6667, 0.4163], ["N", 0.8333, 0.1667, 0.4163], ["Ga", 0.0, 0.5, 0.3747], ["Ga", 0.1667, 0.8333, 0.3747], ["Ga", 0.0, 0.0, 0.3747], ["Ga", 0.1667, 0.3333, 0.3747], ["Ga", 0.3333, 0.6667, 0.3747], ["Ga", 0.3333, 0.1667, 0.3747], ["Ga", 0.5, 0.5, 0.3747], ["Ga", 0.6667, 0.8333, 0.3747], ["Ga", 0.5, 0.0, 0.3747], ["Ga", 0.6667, 0.3333, 0.3747], ["Ga", 0.8333, 0.6667, 0.3747], ["Ga", 0.8333, 0.1667, 0.3747], ["N", 0.1667, 0.6667, 0.3612], ["N", 0.3333, 1.0, 0.3612], ["N", 0.1667, 0.1667, 0.3612], ["N", 0.3333, 0.5, 0.3612], ["N", 0.5, 0.8333, 0.3612], ["N", 0.5, 0.3333, 0.3612], ["N", 0.6667, 0.6667, 0.3612], ["N", 0.8333, 1.0, 0.3612], ["N", 0.6667, 0.1667, 0.3612], ["N", 0.8333, 0.5, 0.3612], ["N", 0.0, 0.8333, 0.3612], ["N", 1.0, 0.3333, 0.3612], ["H", 0.3333, 1.0, 0.3395], ["H", 0.1667, 0.1667, 0.3395], ["H", 0.3333, 0.5, 0.3395], ["H", 0.5, 0.8333, 0.3395], ["H", 0.6667, 0.6667, 0.3395], ["H", 0.6667, 0.1667, 0.3395], ["H", 0.8333, 0.5, 0.3395], ["H", 0.0, 0.8333, 0.3395], ["H", 1.0, 0.3333, 0.3395], ["Ga", 0.0001, 0.5024, 0.0011], ["Ga", 0.1683, 0.8342, 0.9985], ["Ga", 0.9948, 0.9989, 0.0019], ["Ga", 0.1645, 0.3334, 0.0007], ["Ga", 0.3304, 0.6662, 0.0022], ["Ga", 0.3288, 0.1646, 0.0], ["Ga", 0.4978, 0.504, 0.9971], ["Ga", 0.6636, 0.8357, 0.9997], ["Ga", 0.5004, 0.0043, 0.0], ["Ga", 0.6649, 0.3356, 0.0002], ["Ga", 0.8344, 0.6691, 0.0008], ["Ga", 0.8328, 0.1678, 0.9997], ["N", 0.1647, 0.6685, 0.0139], ["N", 0.332, 0.0008, 0.0135], ["N", 0.1641, 0.1663, 0.0144], ["N", 0.332, 0.4987, 0.0137], ["N", 0.498, 0.8365, 0.0139], ["N", 0.4965, 0.3357, 0.0115], ["N", 0.6654, 0.6682, 0.0127], ["N", 0.8281, 0.0004, 0.0138], ["N", 0.6663, 0.1691, 0.0136], ["N", 0.8318, 0.5019, 0.014], ["N", 0.003, 0.835, 0.0135], ["N", 0.9991, 0.3343, 0.0139], ["Ga", 0.1663, 0.6672, 0.0552], ["Ga", 0.333, 0.9999, 0.0548], ["Ga", 0.1667, 0.1668, 0.0553], ["Ga", 0.3336, 0.4993, 0.0549], ["Ga", 0.5003, 0.8344, 0.0551], ["Ga", 0.4995, 0.3341, 0.0541], ["Ga", 0.6662, 0.6666, 0.0544], ["Ga", 0.8323, 0.0001, 0.0551], ["Ga", 0.6667, 0.1668, 0.0549], ["Ga", 0.8331, 0.5002, 0.0551], ["Ga", 0.0012, 0.8334, 0.0549], ["Ga", 1.0, 0.3332, 0.0551], ["N", 0.0, 0.5, 0.0687], ["N", 0.1667, 0.8333, 0.0687], ["N", 0.0, 0.0, 0.0687], ["N", 0.1667, 0.3333, 0.0687], ["N", 0.3333, 0.6667, 0.0687], ["N", 0.3333, 0.1667, 0.0687], ["N", 0.5, 0.5, 0.0687], ["N", 0.6667, 0.8333, 0.0687], ["N", 0.5, 0.0, 0.0687], ["N", 0.6667, 0.3333, 0.0687], ["N", 0.8333, 0.6667, 0.0687], ["N", 0.8333, 0.1667, 0.0687], ["Ga", 0.0, 0.5, 0.1102], ["Ga", 0.1667, 0.8333, 0.1102], ["Ga", 0.0, 0.0, 0.1102], ["Ga", 0.1667, 0.3333, 0.1102], ["Ga", 0.3333, 0.6667, 0.1102], ["Ga", 0.3333, 0.1667, 0.1102], ["Ga", 0.5, 0.5, 0.1102], ["Ga", 0.6667, 0.8333, 0.1102], ["Ga", 0.5, 0.0, 0.1102], ["Ga", 0.6667, 0.3333, 0.1102], ["Ga", 0.8333, 0.6667, 0.1102], ["Ga", 0.8333, 0.1667, 0.1102], ["N", 0.1667, 0.6667, 0.1237], ["N", 0.3333, 1.0, 0.1237], ["N", 0.1667, 0.1667, 0.1237], ["N", 0.3333, 0.5, 0.1237], ["N", 0.5, 0.8333, 0.1237], ["N", 0.5, 0.3333, 0.1237], ["N", 0.6667, 0.6667, 0.1237], ["N", 0.8333, 1.0, 0.1237], ["N", 0.6667, 0.1667, 0.1237], ["N", 0.8333, 0.5, 0.1237], ["N", 0.0, 0.8333, 0.1237], ["N", 1.0, 0.3333, 0.1237], ["Ga", 0.1667, 0.6667, 0.1653], ["Ga", 0.3333, 1.0, 0.1653], ["Ga", 0.1667, 0.1667, 0.1653], ["Ga", 0.3333, 0.5, 0.1653], ["Ga", 0.5, 0.8333, 0.1653], ["Ga", 0.5, 0.3333, 0.1653], ["Ga", 0.6667, 0.6667, 0.1653], ["Ga", 0.8333, 1.0, 0.1653], ["Ga", 0.6667, 0.1667, 0.1653], ["Ga", 0.8333, 0.5, 0.1653], ["Ga", 0.0, 0.8333, 0.1653], ["Ga", 1.0, 0.3333, 0.1653], ["N", 0.0, 0.5, 0.1788], ["N", 0.1667, 0.8333, 0.1788], ["N", 0.0, 0.0, 0.1788], ["N", 0.1667, 0.3333, 0.1788], ["N", 0.3333, 0.6667, 0.1788], ["N", 0.3333, 0.1667, 0.1788], ["N", 0.5, 0.5, 0.1788], ["N", 0.6667, 0.8333, 0.1788], ["N", 0.5, 0.0, 0.1788], ["N", 0.6667, 0.3333, 0.1788], ["N", 0.8333, 0.6667, 0.1788], ["N", 0.8333, 0.1667, 0.1788], ["Ga", 0.0, 0.5, 0.2203], ["Ga", 0.1667, 0.8333, 0.2203], ["Ga", 0.0, 0.0, 0.2203], ["Ga", 0.1667, 0.3333, 0.2203], ["Ga", 0.3333, 0.6667, 0.2203], ["Ga", 0.3333, 0.1667, 0.2203], ["Ga", 0.5, 0.5, 0.2203], ["Ga", 0.6667, 0.8333, 0.2203], ["Ga", 0.5, 0.0, 0.2203], ["Ga", 0.6667, 0.3333, 0.2203], ["Ga", 0.8333, 0.6667, 0.2203], ["Ga", 0.8333, 0.1667, 0.2203], ["N", 0.1667, 0.6667, 0.2339], ["N", 0.3333, 1.0, 0.2339], ["N", 0.1667, 0.1667, 0.2339], ["N", 0.3333, 0.5, 0.2339], ["N", 0.5, 0.8333, 0.2339], ["N", 0.5, 0.3333, 0.2339], ["N", 0.6667, 0.6667, 0.2339], ["N", 0.8333, 1.0, 0.2339], ["N", 0.6667, 0.1667, 0.2339], ["N", 0.8333, 0.5, 0.2339], ["N", 0.0, 0.8333, 0.2339], ["N", 1.0, 0.3333, 0.2339], ["H", 0.3333, 1.0, 0.2555], ["H", 0.1667, 0.1667, 0.2555], ["H", 0.3333, 0.5, 0.2555], ["H", 0.5, 0.8333, 0.2555], ["H", 0.6667, 0.6667, 0.2555], ["H", 0.6667, 0.1667, 0.2555], ["H", 0.8333, 0.5, 0.2555], ["H", 0.0, 0.8333, 0.2555], ["H", 1.0, 0.3333, 0.2555], ["Ta", 0.3756, 0.6104, 0.8619], ["O", 0.0102, 0.9869, 0.6339], ["O", 0.8556, 0.95, 0.6873], ["O", 0.3494, 0.1639, 0.6346], ["O", 0.9777, 0.6316, 0.8422], ["Ta", 0.5221, 0.1698, 0.6604], ["O", 0.711, 0.7228, 0.9122], ["O", 0.8587, 0.694, 0.9622], ["O", 0.4278, 0.3355, 0.7996], ["Zr", 0.0567, 0.678, 0.6629], ["O", 0.925, 0.6508, 0.9052], ["O", 0.5365, 0.5143, 0.6344], ["O", 0.5379, 0.3561, 0.6787], ["O", 0.9691, 0.9822, 0.7487], ["Zr", 0.882, 0.8321, 0.717], ["O", 0.4907, 0.0264, 0.961], ["O", 0.0312, 0.7956, 0.7332], ["O", 0.4853, 0.6777, 0.7824], ["O", 0.1992, 0.1648, 0.6896], ["O", 0.8647, 0.2188, 0.7509], ["O", 0.7496, 0.4381, 0.7475], ["O", 0.7128, 0.7182, 0.7406], ["O", 0.8367, 0.6752, 0.6335], ["Ta", 0.8436, 0.8493, 0.6546], ["O", 0.1682, 0.3487, 0.7387], ["O", 0.155, 0.3038, 0.9617], ["O", 0.8326, 0.1907, 0.9606], ["O", 0.5087, 0.772, 0.8461], ["Zr", 0.2889, 0.282, 0.7236], ["Ta", 0.687, 0.5083, 0.6612], ["Zr", 0.9298, 0.1118, 0.7739], ["Zr", 0.1856, 0.0529, 0.8833], ["O", 0.2064, 0.3436, 0.633], ["Ta", 0.1319, 0.9272, 0.7607], ["O", 0.2699, 0.8745, 0.7644], ["Zr", 0.085, 0.5342, 0.8315], ["O", 0.188, 0.2061, 0.9059], ["O", 0.0052, 0.5137, 0.635], ["Ta", 0.1412, 0.1474, 0.9445], ["O", 0.6898, 0.3666, 0.8445], ["Ta", 0.7537, 0.2619, 0.8252], ["O", 0.0402, 0.5142, 0.741], ["Ta", 0.2751, 0.3064, 0.8213], ["O", 0.9803, 0.0059, 0.9631], ["O", 0.7348, 0.9314, 0.7752], ["Ta", 0.3516, 0.9211, 0.9352], ["O", 0.6829, 0.2063, 0.6804], ["Ta", 0.8817, 0.3914, 0.7593], ["O", 0.9302, 0.4189, 0.798], ["Ta", 0.4866, 0.6913, 0.9412], ["Zr", 0.8322, 0.4818, 0.8747], ["O", 0.1952, 0.8338, 0.959], ["O", 0.8456, 0.3612, 0.9055], ["O", 0.8526, 0.5157, 0.6767], ["O", 0.4632, 0.4913, 0.855], ["Ta", 0.1781, 0.507, 0.7138], ["Zr", 0.3557, 0.4954, 0.6527], ["O", 0.3188, 0.6645, 0.7387], ["Zr", 0.6463, 0.9405, 0.8181], ["O", 0.4964, 0.5419, 0.9585], ["O", 0.025, 0.3738, 0.6906], ["Ta", 0.8916, 0.7675, 0.9265], ["Zr", 0.8741, 0.3308, 0.6625], ["O", 0.045, 0.9467, 0.917], ["O", 0.119, 0.2068, 0.7987], ["O", 0.8323, 0.1338, 0.8097], ["O", 0.3186, 0.0084, 0.9037], ["O", 0.6854, 0.3484, 0.9611], ["O", 0.7558, 0.8108, 0.8171], ["O", 0.012, 0.836, 0.6784], ["O", 0.0263, 0.9222, 0.8583], ["O", 0.9186, 0.3673, 0.8509], ["O", 0.6797, 0.3541, 0.6344], ["O", 0.1783, 0.6481, 0.6886], ["O", 0.244, 0.113, 0.749], ["O", 0.6333, 0.0882, 0.8413], ["O", 0.4833, 0.3727, 0.7433], ["O", 0.5266, 0.0533, 0.6326], ["O", 0.216, 0.6271, 0.8653], ["O", 0.7291, 0.6785, 0.6811], ["O", 0.3232, 0.4767, 0.6955], ["Ta", 0.6692, 0.7323, 0.7782], ["O", 0.1698, 0.8385, 0.6354], ["O", 0.2112, 0.6456, 0.7989], ["Zr", 0.1933, 0.0307, 0.662], ["O", 0.45, 0.6081, 0.8996], ["O", 0.0364, 0.8666, 0.7959], ["O", 0.3646, 0.042, 0.6809], ["O", 0.6575, 0.2675, 0.7898], ["Ta", 0.8368, 0.3465, 0.9448], ["Ta", 0.6071, 0.566, 0.8842], ["O", 0.7059, 0.8474, 0.6325], ["O", 0.3382, 0.6628, 0.9636], ["O", 0.2426, 0.4576, 0.8334], ["Ta", 0.5919, 0.3899, 0.7744], ["O", 0.9894, 0.4938, 0.9619], ["O", 0.2901, 0.1408, 0.9609], ["O", 0.8647, 0.2056, 0.6332], ["O", 0.4948, 0.9123, 0.793], ["O", 0.6364, 0.4313, 0.8974], ["O", 0.4189, 0.8134, 0.9193], ["Ta", 0.3461, 0.7573, 0.7734], ["O", 0.7594, 0.6375, 0.8602], ["Zr", 0.9182, 0.78, 0.8317], ["O", 0.6882, 0.5705, 0.79], ["O", 0.3561, 0.6508, 0.6342], ["O", 0.6355, 0.8332, 0.9607], ["O", 0.2641, 0.1859, 0.8488]]}, "structure_after_r2scan": {"lattice_angstrom": [[9.567, 5.524, 0.0], [-9.567, 5.524, 0.0], [0.0, 0.0, 47.149]], "sites_fractional": [["Ga", 0.0021, 0.4976, 0.5956], ["Ga", 0.1685, 0.8311, 0.5962], ["Ga", 0.0009, 0.9981, 0.5942], ["Ga", 0.1691, 0.3317, 0.5949], ["Ga", 0.3357, 0.6644, 0.5965], ["Ga", 0.3346, 0.1644, 0.5957], ["Ga", 0.5052, 0.5, 0.5945], ["Ga", 0.6679, 0.8335, 0.5939], ["Ga", 0.5025, 0.0022, 0.5948], ["Ga", 0.6688, 0.3315, 0.5944], ["Ga", 0.8348, 0.665, 0.5939], ["Ga", 0.8362, 0.1672, 0.595], ["N", 0.1693, 0.6653, 0.5825], ["N", 0.3327, 0.9974, 0.5816], ["N", 0.168, 0.1639, 0.5818], ["N", 0.338, 0.4994, 0.5814], ["N", 0.5005, 0.8334, 0.5823], ["N", 0.5009, 0.3311, 0.5817], ["N", 0.6688, 0.6665, 0.5808], ["N", 0.8359, 0.0006, 0.5812], ["N", 0.6698, 0.1672, 0.5808], ["N", 0.8355, 0.4987, 0.5815], ["N", 0.0021, 0.8314, 0.5814], ["N", 0.0044, 0.3342, 0.5814], ["Ga", 0.1672, 0.6666, 0.5408], ["Ga", 0.3329, 0.9994, 0.5404], ["Ga", 0.1671, 0.1665, 0.5402], ["Ga", 0.334, 0.5002, 0.5403], ["Ga", 0.4995, 0.8332, 0.5405], ["Ga", 0.4998, 0.3328, 0.5402], ["Ga", 0.6668, 0.6665, 0.5397], ["Ga", 0.8339, 0.0006, 0.54], ["Ga", 0.6672, 0.1668, 0.5399], ["Ga", 0.8338, 0.4997, 0.5401], ["Ga", 0.0007, 0.8331, 0.5401], ["Ga", 0.0008, 0.3338, 0.5402], ["N", 0.0, 0.5, 0.5264], ["N", 0.1667, 0.8333, 0.5264], ["N", 0.0, 0.0, 0.5264], ["N", 0.1667, 0.3333, 0.5264], ["N", 0.3333, 0.6667, 0.5264], ["N", 0.3333, 0.1667, 0.5264], ["N", 0.5, 0.5, 0.5264], ["N", 0.6667, 0.8333, 0.5264], ["N", 0.5, 0.0, 0.5264], ["N", 0.6667, 0.3333, 0.5264], ["N", 0.8333, 0.6667, 0.5264], ["N", 0.8333, 0.1667, 0.5264], ["Ga", 0.0, 0.5, 0.4849], ["Ga", 0.1667, 0.8333, 0.4849], ["Ga", 0.0, 0.0, 0.4849], ["Ga", 0.1667, 0.3333, 0.4849], ["Ga", 0.3333, 0.6667, 0.4849], ["Ga", 0.3333, 0.1667, 0.4849], ["Ga", 0.5, 0.5, 0.4849], ["Ga", 0.6667, 0.8333, 0.4849], ["Ga", 0.5, 0.0, 0.4849], ["Ga", 0.6667, 0.3333, 0.4849], ["Ga", 0.8333, 0.6667, 0.4849], ["Ga", 0.8333, 0.1667, 0.4849], ["N", 0.1667, 0.6667, 0.4713], ["N", 0.3333, 1.0, 0.4713], ["N", 0.1667, 0.1667, 0.4713], ["N", 0.3333, 0.5, 0.4713], ["N", 0.5, 0.8333, 0.4713], ["N", 0.5, 0.3333, 0.4713], ["N", 0.6667, 0.6667, 0.4713], ["N", 0.8333, 1.0, 0.4713], ["N", 0.6667, 0.1667, 0.4713], ["N", 0.8333, 0.5, 0.4713], ["N", 0.0, 0.8333, 0.4713], ["N", 1.0, 0.3333, 0.4713], ["Ga", 0.1667, 0.6667, 0.4298], ["Ga", 0.3333, 1.0, 0.4298], ["Ga", 0.1667, 0.1667, 0.4298], ["Ga", 0.3333, 0.5, 0.4298], ["Ga", 0.5, 0.8333, 0.4298], ["Ga", 0.5, 0.3333, 0.4298], ["Ga", 0.6667, 0.6667, 0.4298], ["Ga", 0.8333, 1.0, 0.4298], ["Ga", 0.6667, 0.1667, 0.4298], ["Ga", 0.8333, 0.5, 0.4298], ["Ga", 0.0, 0.8333, 0.4298], ["Ga", 1.0, 0.3333, 0.4298], ["N", 0.0, 0.5, 0.4163], ["N", 0.1667, 0.8333, 0.4163], ["N", 0.0, 0.0, 0.4163], ["N", 0.1667, 0.3333, 0.4163], ["N", 0.3333, 0.6667, 0.4163], ["N", 0.3333, 0.1667, 0.4163], ["N", 0.5, 0.5, 0.4163], ["N", 0.6667, 0.8333, 0.4163], ["N", 0.5, 0.0, 0.4163], ["N", 0.6667, 0.3333, 0.4163], ["N", 0.8333, 0.6667, 0.4163], ["N", 0.8333, 0.1667, 0.4163], ["Ga", 0.0, 0.5, 0.3747], ["Ga", 0.1667, 0.8333, 0.3747], ["Ga", 0.0, 0.0, 0.3747], ["Ga", 0.1667, 0.3333, 0.3747], ["Ga", 0.3333, 0.6667, 0.3747], ["Ga", 0.3333, 0.1667, 0.3747], ["Ga", 0.5, 0.5, 0.3747], ["Ga", 0.6667, 0.8333, 0.3747], ["Ga", 0.5, 0.0, 0.3747], ["Ga", 0.6667, 0.3333, 0.3747], ["Ga", 0.8333, 0.6667, 0.3747], ["Ga", 0.8333, 0.1667, 0.3747], ["N", 0.1667, 0.6667, 0.3612], ["N", 0.3333, 1.0, 0.3612], ["N", 0.1667, 0.1667, 0.3612], ["N", 0.3333, 0.5, 0.3612], ["N", 0.5, 0.8333, 0.3612], ["N", 0.5, 0.3333, 0.3612], ["N", 0.6667, 0.6667, 0.3612], ["N", 0.8333, 1.0, 0.3612], ["N", 0.6667, 0.1667, 0.3612], ["N", 0.8333, 0.5, 0.3612], ["N", 0.0, 0.8333, 0.3612], ["N", 1.0, 0.3333, 0.3612], ["H", 0.3333, 1.0, 0.3395], ["H", 0.1667, 0.1667, 0.3395], ["H", 0.3333, 0.5, 0.3395], ["H", 0.5, 0.8333, 0.3395], ["H", 0.6667, 0.6667, 0.3395], ["H", 0.6667, 0.1667, 0.3395], ["H", 0.8333, 0.5, 0.3395], ["H", 0.0, 0.8333, 0.3395], ["H", 1.0, 0.3333, 0.3395], ["Ga", 0.9991, 0.5012, 0.0002], ["Ga", 0.1659, 0.8322, 0.9991], ["Ga", 0.9975, 1.0, 0.0018], ["Ga", 0.1642, 0.3362, 0.0008], ["Ga", 0.3313, 0.669, 0.9998], ["Ga", 0.3319, 0.1671, 0.0011], ["Ga", 0.495, 0.5033, 0.9982], ["Ga", 0.6638, 0.8333, 0.9989], ["Ga", 0.4982, 0.0026, 0.9995], ["Ga", 0.6646, 0.3358, 0.0005], ["Ga", 0.8327, 0.668, 0.0016], ["Ga", 0.831, 0.1666, 0.0004], ["N", 0.1648, 0.6661, 0.0136], ["N", 0.3313, 0.0002, 0.0136], ["N", 0.1654, 0.169, 0.0145], ["N", 0.3306, 0.5026, 0.0136], ["N", 0.4995, 0.8364, 0.0132], ["N", 0.4983, 0.3378, 0.0126], ["N", 0.6639, 0.6672, 0.0131], ["N", 0.829, 0.9988, 0.0132], ["N", 0.6636, 0.1674, 0.0136], ["N", 0.8325, 0.5015, 0.0141], ["N", 0.0016, 0.8347, 0.0137], ["N", 0.9973, 0.3334, 0.014], ["Ga", 0.1665, 0.6665, 0.0549], ["Ga", 0.3331, 0.9996, 0.0549], ["Ga", 0.1667, 0.1673, 0.0554], ["Ga", 0.3331, 0.5005, 0.0549], ["Ga", 0.5001, 0.834, 0.0546], ["Ga", 0.5, 0.3346, 0.0546], ["Ga", 0.6657, 0.6667, 0.0546], ["Ga", 0.8321, 0.9996, 0.0549], ["Ga", 0.6659, 0.1664, 0.0549], ["Ga", 0.8335, 0.5001, 0.0552], ["Ga", 0.001, 0.8335, 0.0551], ["Ga", 0.9999, 0.3335, 0.0551], ["N", 0.0, 0.5, 0.0687], ["N", 0.1667, 0.8333, 0.0687], ["N", 0.0, 0.0, 0.0687], ["N", 0.1667, 0.3333, 0.0687], ["N", 0.3333, 0.6667, 0.0687], ["N", 0.3333, 0.1667, 0.0687], ["N", 0.5, 0.5, 0.0687], ["N", 0.6667, 0.8333, 0.0687], ["N", 0.5, 0.0, 0.0687], ["N", 0.6667, 0.3333, 0.0687], ["N", 0.8333, 0.6667, 0.0687], ["N", 0.8333, 0.1667, 0.0687], ["Ga", 0.0, 0.5, 0.1102], ["Ga", 0.1667, 0.8333, 0.1102], ["Ga", 0.0, 0.0, 0.1102], ["Ga", 0.1667, 0.3333, 0.1102], ["Ga", 0.3333, 0.6667, 0.1102], ["Ga", 0.3333, 0.1667, 0.1102], ["Ga", 0.5, 0.5, 0.1102], ["Ga", 0.6667, 0.8333, 0.1102], ["Ga", 0.5, 0.0, 0.1102], ["Ga", 0.6667, 0.3333, 0.1102], ["Ga", 0.8333, 0.6667, 0.1102], ["Ga", 0.8333, 0.1667, 0.1102], ["N", 0.1667, 0.6667, 0.1237], ["N", 0.3333, 1.0, 0.1237], ["N", 0.1667, 0.1667, 0.1237], ["N", 0.3333, 0.5, 0.1237], ["N", 0.5, 0.8333, 0.1237], ["N", 0.5, 0.3333, 0.1237], ["N", 0.6667, 0.6667, 0.1237], ["N", 0.8333, 1.0, 0.1237], ["N", 0.6667, 0.1667, 0.1237], ["N", 0.8333, 0.5, 0.1237], ["N", 0.0, 0.8333, 0.1237], ["N", 1.0, 0.3333, 0.1237], ["Ga", 0.1667, 0.6667, 0.1653], ["Ga", 0.3333, 1.0, 0.1653], ["Ga", 0.1667, 0.1667, 0.1653], ["Ga", 0.3333, 0.5, 0.1653], ["Ga", 0.5, 0.8333, 0.1653], ["Ga", 0.5, 0.3333, 0.1653], ["Ga", 0.6667, 0.6667, 0.1653], ["Ga", 0.8333, 1.0, 0.1653], ["Ga", 0.6667, 0.1667, 0.1653], ["Ga", 0.8333, 0.5, 0.1653], ["Ga", 0.0, 0.8333, 0.1653], ["Ga", 1.0, 0.3333, 0.1653], ["N", 0.0, 0.5, 0.1788], ["N", 0.1667, 0.8333, 0.1788], ["N", 0.0, 0.0, 0.1788], ["N", 0.1667, 0.3333, 0.1788], ["N", 0.3333, 0.6667, 0.1788], ["N", 0.3333, 0.1667, 0.1788], ["N", 0.5, 0.5, 0.1788], ["N", 0.6667, 0.8333, 0.1788], ["N", 0.5, 0.0, 0.1788], ["N", 0.6667, 0.3333, 0.1788], ["N", 0.8333, 0.6667, 0.1788], ["N", 0.8333, 0.1667, 0.1788], ["Ga", 0.0, 0.5, 0.2203], ["Ga", 0.1667, 0.8333, 0.2203], ["Ga", 0.0, 0.0, 0.2203], ["Ga", 0.1667, 0.3333, 0.2203], ["Ga", 0.3333, 0.6667, 0.2203], ["Ga", 0.3333, 0.1667, 0.2203], ["Ga", 0.5, 0.5, 0.2203], ["Ga", 0.6667, 0.8333, 0.2203], ["Ga", 0.5, 0.0, 0.2203], ["Ga", 0.6667, 0.3333, 0.2203], ["Ga", 0.8333, 0.6667, 0.2203], ["Ga", 0.8333, 0.1667, 0.2203], ["N", 0.1667, 0.6667, 0.2339], ["N", 0.3333, 1.0, 0.2339], ["N", 0.1667, 0.1667, 0.2339], ["N", 0.3333, 0.5, 0.2339], ["N", 0.5, 0.8333, 0.2339], ["N", 0.5, 0.3333, 0.2339], ["N", 0.6667, 0.6667, 0.2339], ["N", 0.8333, 1.0, 0.2339], ["N", 0.6667, 0.1667, 0.2339], ["N", 0.8333, 0.5, 0.2339], ["N", 0.0, 0.8333, 0.2339], ["N", 1.0, 0.3333, 0.2339], ["H", 0.3333, 1.0, 0.2555], ["H", 0.1667, 0.1667, 0.2555], ["H", 0.3333, 0.5, 0.2555], ["H", 0.5, 0.8333, 0.2555], ["H", 0.6667, 0.6667, 0.2555], ["H", 0.6667, 0.1667, 0.2555], ["H", 0.8333, 0.5, 0.2555], ["H", 0.0, 0.8333, 0.2555], ["H", 1.0, 0.3333, 0.2555], ["Ta", 0.3356, 0.5597, 0.8618], ["O", 0.9975, 0.9737, 0.634], ["O", 0.838, 0.9273, 0.6878], ["O", 0.3351, 0.1503, 0.635], ["O", 0.9392, 0.5777, 0.8426], ["Ta", 0.5046, 0.1524, 0.6604], ["O", 0.6624, 0.6706, 0.9129], ["O", 0.8415, 0.6824, 0.9629], ["O", 0.3975, 0.2818, 0.8016], ["Zr", 0.0397, 0.6583, 0.6629], ["O", 0.8787, 0.5829, 0.9082], ["O", 0.5218, 0.503, 0.6348], ["O", 0.5227, 0.3391, 0.6784], ["O", 0.9453, 0.9485, 0.7487], ["Zr", 0.8586, 0.8006, 0.7164], ["O", 0.479, 0.0012, 0.9599], ["O", 0.0068, 0.7624, 0.7324], ["O", 0.4601, 0.6384, 0.7819], ["O", 0.1728, 0.1345, 0.6905], ["O", 0.8333, 0.1719, 0.7518], ["O", 0.7075, 0.3818, 0.7471], ["O", 0.6946, 0.6799, 0.7411], ["O", 0.8248, 0.6619, 0.6337], ["Ta", 0.8297, 0.8344, 0.6543], ["O", 0.1344, 0.3111, 0.7397], ["O", 0.1614, 0.3224, 0.9614], ["O", 0.8253, 0.1814, 0.9614], ["O", 0.4692, 0.7186, 0.8452], ["Zr", 0.256, 0.2457, 0.7252], ["Ta", 0.6699, 0.4912, 0.6609], ["Zr", 0.9057, 0.072, 0.7752], ["Zr", 0.155, 0.9934, 0.8858], ["O", 0.1963, 0.3353, 0.6332], ["Ta", 0.1021, 0.8886, 0.761], ["O", 0.2356, 0.8307, 0.7663], ["Zr", 0.0496, 0.4831, 0.8314], ["O", 0.172, 0.1609, 0.9069], ["O", 0.9908, 0.4971, 0.635], ["Ta", 0.1601, 0.167, 0.9464], ["O", 0.6511, 0.3131, 0.8452], ["Ta", 0.718, 0.2106, 0.8254], ["O", 0.0016, 0.4688, 0.7418], ["Ta", 0.2478, 0.258, 0.8239], ["O", 0.0064, 0.0177, 0.9629], ["O", 0.7121, 0.8869, 0.7765], ["Ta", 0.342, 0.8683, 0.9373], ["O", 0.6647, 0.1885, 0.6805], ["Ta", 0.8436, 0.3415, 0.7597], ["O", 0.897, 0.3726, 0.7984], ["Ta", 0.498, 0.6851, 0.938], ["Zr", 0.7943, 0.429, 0.8746], ["O", 0.1851, 0.8165, 0.9607], ["O", 0.8175, 0.3155, 0.9054], ["O", 0.8354, 0.4983, 0.6765], ["O", 0.4216, 0.4336, 0.854], ["Ta", 0.144, 0.4693, 0.7145], ["Zr", 0.3409, 0.4852, 0.6538], ["O", 0.2841, 0.6251, 0.7397], ["Zr", 0.6139, 0.8905, 0.8182], ["O", 0.4728, 0.5315, 0.9602], ["O", 0.9933, 0.3374, 0.6912], ["Ta", 0.849, 0.7137, 0.925], ["Zr", 0.8534, 0.311, 0.6621], ["O", 0.9934, 0.8837, 0.9138], ["O", 0.0919, 0.1622, 0.8004], ["O", 0.8005, 0.0873, 0.8105], ["O", 0.2833, 0.9431, 0.9068], ["O", 0.6797, 0.3402, 0.9614], ["O", 0.7228, 0.761, 0.8182], ["O", 0.9956, 0.8169, 0.6782], ["O", 0.0068, 0.867, 0.8576], ["O", 0.8815, 0.3165, 0.8512], ["O", 0.6659, 0.3396, 0.6342], ["O", 0.1495, 0.6136, 0.6893], ["O", 0.2185, 0.0757, 0.7499], ["O", 0.5976, 0.0369, 0.8413], ["O", 0.4492, 0.344, 0.7452], ["O", 0.5117, 0.0376, 0.6326], ["O", 0.1777, 0.5767, 0.8663], ["O", 0.7114, 0.6605, 0.6809], ["O", 0.2907, 0.444, 0.6961], ["Ta", 0.6433, 0.6881, 0.7784], ["O", 0.1559, 0.8218, 0.6357], ["O", 0.1855, 0.6033, 0.8008], ["Zr", 0.177, 0.0104, 0.6619], ["O", 0.4114, 0.5529, 0.899], ["O", 0.9963, 0.8185, 0.7951], ["O", 0.3491, 0.0246, 0.681], ["O", 0.6272, 0.2222, 0.7901], ["Ta", 0.8275, 0.3338, 0.9446], ["Ta", 0.5638, 0.5093, 0.8832], ["O", 0.6939, 0.8363, 0.6325], ["O", 0.3492, 0.6943, 0.9606], ["O", 0.2017, 0.4049, 0.8346], ["Ta", 0.5573, 0.3445, 0.7749], ["O", 0.9832, 0.4828, 0.9611], ["O", 0.3116, 0.1648, 0.9621], ["O", 0.8471, 0.1875, 0.6329], ["O", 0.4701, 0.8737, 0.7921], ["O", 0.5915, 0.376, 0.8974], ["O", 0.4412, 0.7975, 0.9149], ["Ta", 0.316, 0.716, 0.7744], ["O", 0.7264, 0.5924, 0.862], ["Zr", 0.8865, 0.7297, 0.8316], ["O", 0.6593, 0.5235, 0.7906], ["O", 0.3409, 0.6397, 0.6349], ["O", 0.6446, 0.8193, 0.9593], ["O", 0.2266, 0.1328, 0.8512]]}, "definitions": "The barrier for holes is the channel's valence edge less the insulator's, and that for electrons is the insulator's conduction edge less the channel's. By our own rule, the glass's valence edge passes over one filled level for every 20 anions, which in oxides usually puts it 0.2 to 0.7 eV under the highest, and with nitrogen can put it further. Its conduction edge passes over up to as many empty levels that are spread over fewer than ten atoms.", "run_times": ["r²SCAN and HSE06 on the channel's crystal (4 atoms): 11 s on 16 vCPUs (Intel Xeon).", "melt, quench and vibrations of the glass with PET-MAD, 6 runs (99 atoms): 1,758 to 2,033 s each on 4 vCPUs (AMD EPYC).", "r²SCAN relaxation of the glass in the DFT code, 6 runs (99 atoms): 160 to 727 s each on 16 vCPUs (AMD EPYC, Intel Xeon).", "levels of the glass in the DFT code, once with HSE06 and twice with dielectric-dependent PBE0, 6 runs (99 atoms): 276 to 419 s each on 16 vCPUs (AMD EPYC, Intel Xeon).", "melt and quench of the insulator on the channel with PET-MAD, 10 runs (276 atoms): 641 to 2,430 s each on 16 vCPUs (AMD EPYC, Intel Xeon).", "r²SCAN relaxation of the stack in the DFT code, 10 runs (366 atoms): 401 to 591 s each on 16 vCPUs (AMD EPYC, Intel Xeon)."]}